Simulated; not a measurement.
{"formula": "Lu5Ge3C", "space_group": "P6_3/mcm", "property": "electric field gradients and quadrupole couplings", "method": {"name": "r²SCAN", "program": "dft", "known_error": "In our tests on 74 crystals, 83 quadrupole couplings of various elements lay typically 10% from the measured ones, and within 25% four times in five, though small ones can be far off."}, "notes": ["The gradients are for atoms at rest. Vzz is the tensor's principal value of largest size. A coupling is the size of eQVzz/h, for the isotope's tabulated quadrupole moment Q (Stone, IAEA, INDC(NDS)-0833, 2021). A site's number counts its element's sites in the structure's order.", "Spin–orbit coupling is left out, which can move the gradients at and beside Lu. In our tests it moved some heavy elements' by next to nothing, and Bi's in Bi₂Se₃ by over half."], "caution": "Some of these results are doubtful; see the notes after them.", "structure": {"cell": {"a": 8.233, "c": 6.282}, "sites": [["Lu", "4d", "1/3", "2/3", 0], ["Lu", "6g", 0.2204, 0, 0.25], ["Ge", "6g", 0.5906, 0, 0.25], ["C", "2b", 0, 0, 0]], "relaxed_in": "r²SCAN", "starting_structure": "a calculated one from the Materials Project"}, "values": {"sites": {"Lu1": {"Vzz_1e21_V_per_m2": -1.9, "asymmetry": 0.0, "isotope": "175Lu", "quadrupole_coupling_size_MHz": 160, "highest_NQR_line_MHz": 34.3}, "Lu2": {"Vzz_1e21_V_per_m2": -14.9, "asymmetry": 0.34, "isotope": "175Lu", "quadrupole_coupling_size_MHz": 1256, "highest_NQR_line_MHz": 266}, "Ge": {"Vzz_1e21_V_per_m2": 9.45, "asymmetry": 0.21, "Vzz_axis": "along c", "isotope": "73Ge", "quadrupole_coupling_size_MHz": 44.8, "highest_NQR_line_MHz": 7.44}, "C": {"Vzz_1e21_V_per_m2": -1.02, "asymmetry": 0.0}}}, "ground_state": {"method": "r²SCAN", "program": "dft", "energy_above_hull_meV_per_atom": 6, "magnetic_order": "none"}, "notes_on_the_results": {"notes": ["By Löwdin's projections, Ge's p orbital along the axis of Vzz holds 0.98 electrons, and the two across it 1.12 each on average. These counts move charge from anions to cations, so they compare only between sites with like neighbours, and to about 0.03 electron. In our tests an imbalance of under 0.2 electron followed the gradient poorly.", "At Lu1, Lu2 and C, a coarser mesh of k-points may change the gradient by up to a quarter, or by 0.04 × 10²¹ V/m² where it is small."]}, "run_times": {"this_property": ["r²SCAN single point with electric field gradients (18 atoms, 640 k-points): 31 s on 16 vCPUs (AMD EPYC).", "r²SCAN single point with electric field gradients (18 atoms, 288 k-points): 67 s on 4 vCPUs (AMD EPYC).", "r²SCAN single point (18 atoms, 288 k-points): 1.9 min on 4 vCPUs (AMD EPYC).", "Together these used 20 vCPU-minutes."]}}